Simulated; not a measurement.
{"material": "amorphous La₀.₈Sc₀.₂O₁.₅ on monolayer MoS₂", "family": "amorphous insulators on monolayer channels", "design": {"channel": "MoS2", "host": "La", "guest": "Sc", "share": 0.2, "nitrogen": 0}, "what": "band alignment of amorphous La₀.₈Sc₀.₂O₁.₅ and monolayer MoS₂, as the mean of 15 stacks", "method": "A stack is periodic, with one perfect trigonal prismatic sheet of 12 formula units between the two faces of a film of the insulator. The film was melted and quenched alone by the learned potential PET-MAD, with every mass set to 25 u, and four hydrogens on each face, which extra anions balance (two H₂O in an oxide). Restraints kept it within 21 Å, the anions apart, and each hydrogen on an anion near its face. That potential, with D3's dispersion, laid the sheet on the film and set the stack's height. Then r²SCAN+rVV10 relaxed its atoms for up to about eight steps at Γ, and r²SCAN at one other k-point lined up the sheet and the film's middle by the potentials at their atoms. The insulator's edges are medians over 6 cells of the glass alone, which PET-MAD quenched and r²SCAN relaxed. They are from PBE0 with 1/ε∞ of exact exchange, in one snapshot of PET-MAD's zero-point and 300 K vibrations. The sheet is cut from the 2H crystal, as r²SCAN+rVV10 relaxes that. Its edges are the free sheet's in HSE06, each moved as spin–orbit coupling moves r²SCAN's. The code is our DFT code, but for the crystal, the spin–orbit shifts and the glass's ε∞, which are VASP's. The optical permittivity is from r²SCAN in VASP.", "check_against_measurements": {"summary": "This method failed its check, against 20 barriers for holes by photoemission on MoS₂ and WS₂ of one or more layers. A change of insulator was 1.31 eV off (root mean square), where 0.5 was allowed and predicting no change gives 1.28. The values were 1.0 eV off, and the worst, one each of TiO₂ and ZnO, 2.5 eV. Three changes of channel on silica were 0.95 eV off, against 0.57. Six conduction edges by internal photoemission were from 0.4 eV too low to 1.4 eV too high. These figures are from before hydrogen was tethered to the anions in the melt. The channel's gap, which the barrier for electrons subtracts, is unchecked, as are the density, the permittivity and the bonds.", "properties": {}}, "caveats": ["The barriers rest on the dipoles of the film's faces, which the potential and the assumed amount of hydrogen set, and the standard errors leave that out. The potential feels no long-range field, and nothing keeps a film unpolarised. So a stack's barriers are for the film's middle, between faces whose own can differ by 2 eV. An insulator that is grown on a sheet may meet it quite differently, and its screening of the sheet's gap isn't included.", "A stack has a gap if r²SCAN gives it over 0.3 eV at its one k-point. The others are averaged in, and the mean is unsound if they are the majority.", "By our own rule, a cell is partly crystallised if its cations' strongest Bragg peak is over half a perfect crystal's. Glassy ones have 0.15 to 0.4 of it, and some lie between.", "The hybrid's gaps of these glasses can miss those of real films by about 2 eV either way. Silica's is 9.9 eV against a measured 8.9 (Afanas'ev and Stesmans, 2000).", "The quick quench leaves defects in some films, such as molecules of water, or silicon with under four anions."], "percent_of_stacks_with_a_gap": 93.333, "channel_gap_ev": 2.088, "values": {"electron_barrier_ev": 3.79, "hole_barrier_ev": -0.552, "insulator_gap_ev": 5.326, "density_g_cm3": 5.677, "optical_permittivity": 4.173}, "standard_errors_of_sampling": {"electron_barrier_ev": 0.079, "hole_barrier_ev": 0.043, "insulator_gap_ev": 0.081, "density_g_cm3": 0.06, "optical_permittivity": 0.035}, "standard_deviation_between_stacks_ev": 0.156, "with_the_glass_edges_from": {"r2scan": {"electron_barrier_ev": 3.204, "hole_barrier_ev": -1.431}, "hse06": {"electron_barrier_ev": 3.545, "hole_barrier_ev": -0.764}, "dielectric_dependent_pbe0_at_rest": {"electron_barrier_ev": 3.864, "hole_barrier_ev": -0.416}}, "partly_crystallised_but_counted_with_the_rest": {"stacks": "4 of 15", "cells_of_the_glass": "1 of 6"}, "estimate_for_four_sheets": {"how": "No such stack was calculated. Four free sheets' edges are placed by the potentials at their outermost sheet's atoms, in the monolayer's line-up. They are from a 6×6 k-mesh, which can widen the gap by about 0.1 eV.", "electron_barrier_ev": 3.798, "hole_barrier_ev": -0.012, "channel_gap_ev": 1.541}, "definitions": "The barrier for holes is the channel's valence edge less the insulator's, and that for electrons is the insulator's conduction edge less the channel's. By our own rule, the glass's valence edge passes over one filled level for every 20 anions, which in oxides usually puts it 0.2 to 0.7 eV under the highest, and with nitrogen can put it further. Its conduction edge passes over up to as many empty levels that are spread over fewer than ten atoms.", "run_times": ["r²SCAN and HSE06 on the channel in our DFT code, 2 runs (3 to 12 atoms): 8 to 30 s each on 16 vCPUs (AMD EPYC, Intel Xeon).", "melt, quench and vibrations of the glass with PET-MAD, 6 runs (100 atoms): 1,864 to 2,225 s each on 4 vCPUs (AMD EPYC).", "r²SCAN relaxation of the glass in our DFT code, 6 runs (100 atoms): 293 to 573 s each on 16 vCPUs (AMD EPYC, Intel Xeon).", "levels of the glass in our DFT code, once with HSE06 and twice with dielectric-dependent PBE0, 6 runs (100 atoms): 297 to 589 s each on 16 vCPUs (AMD EPYC, Intel Xeon).", "melt and quench of the film with PET-MAD, 16 runs (112 atoms): 805 to 1,923 s each on 4 vCPUs (AMD EPYC, Intel Xeon).", "relaxation of the sheet on the film with PET-MAD and D3, 16 runs (148 atoms): 328 to 541 s each on 4 vCPUs (AMD EPYC).", "r²SCAN+rVV10 relaxation of the stack in our DFT code, 15 runs (148 atoms): 87 to 281 s each on 16 vCPUs (AMD EPYC, Intel Xeon).", "r²SCAN+rVV10 relaxation of the stack in our DFT code, with no result as it stopped with an error, 2 runs: 368 to 501 s each on 16 vCPUs (AMD EPYC, Intel Xeon)."]}